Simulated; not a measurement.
{"formula": "KCrO3Cl", "space_group": "P2_1/c", "property": "orbital make-up of the electronic states", "method": {"name": "r²SCAN, with Löwdin's projections of the states", "program": "our DFT code", "known_error": "In our tests on 61 crystals, our DFT code and VASP agreed within 0.05 eV on a centre and 1 point on a share nine times in ten, but another choice of orbitals often changes a share by 10 to 60% of itself, and typically moves a centre by 0.1 eV, or by 0.3 for an early metal's d and 0.7 for a metal's p."}, "notes": ["Our DFT code projects the states on free atoms' orbitals, made orthogonal by Löwdin's method, and our own script averages over energy, so counts and shares are approximate.", "A shell's centre is the mean energy of the middle 80% of its filled states, over all its element's atoms, and its marks are the means around their 10% and 90% points. Its count includes its share of the bonds, so a formally empty shell has one too.", "What a shell has below the lowest energy that is counted, as in the 2s bands of N, O and F, is left out, so its count can be short.", "Energies are from the valence-band top, and states are counted down to −12 eV, or −17 for K 3p. A shell may have gaps between its marks, so its centre is a mean and needn't be a level. Weight in a distant band can pull a mark far out, and the centre too.", "The shares of the highest filled and the lowest empty state are means over any states that are degenerate with them. Those within 0.3 eV can differ, since a flatter band nearby can outweigh that state.", "The rest of the states lies in shells that aren't named, such as most elements' outer s, or in no orbital, as between the atoms. Most metals' empty p shells aren't projected on, so their neighbours' counts and shares take in part of that weight.", "The remaining notes are on the crystal's structure and ground state.", "In a chromate or an alkali metal's vanadate, the gap in r²SCAN can be too wide, as four were by 15 to 23% in our tests."], "values": {"filled_shells": {"K 3p": {"electrons_per_atom": 6.0, "centre_eV": -10.65, "lower_mark_eV": -10.7, "upper_mark_eV": -10.6}, "Cr 3d": {"electrons_per_atom": 4.0, "centre_eV": -3.26, "lower_mark_eV": -3.7, "upper_mark_eV": -2.8}, "Cl 3p": {"electrons_per_atom": 5.4, "centre_eV": -1.42, "lower_mark_eV": -3.0, "upper_mark_eV": -0.3}, "O 2p": {"electrons_per_atom": 4.6, "centre_eV": -1.85, "lower_mark_eV": -3.6, "upper_mark_eV": -0.2}}, "shares_within_0.3_eV_of_the_valence_band_top_percent": {"O 2p": 81, "Cl 3p": 18, "the rest": 1}, "shares_within_0.3_eV_of_the_conduction_band_bottom_percent": {"Cr 3d": 53, "O 2p": 38, "Cl 3p": 4, "the rest": 5}, "shares_of_the_highest_filled_state_percent": {"O 2p": 97, "Cl 3p": 2, "the rest": 1}, "shares_of_the_lowest_empty_state_percent": {"Cr 3d": 53, "O 2p": 35, "Cl 3p": 2, "the rest": 9}}, "structure": {"cell": {"a": 8.099, "b": 7.273, "c": 7.732, "beta": 93.12}, "sites": [["K", "4e", 0.1737, 0.1433, 0.141], ["Cr", "4e", 0.2214, 0.623, 0.1368], ["Cl", "4e", 0.4485, 0.7193, 0.6533], ["O", "4e", 0.0709, 0.7336, 0.619], ["O", "4e", 0.2089, 0.5026, 0.3087], ["O", "4e", 0.2213, 0.0105, 0.4726]], "relaxed_in": "r²SCAN", "starting_structure": "a measured one from the Crystallography Open Database"}, "ground_state": {"method": "r²SCAN", "program": "our DFT code", "energy_above_hull_meV_per_atom": 9, "magnetic_order": "none"}, "notes_on_the_results": {"notes": ["The highest energy at which K 3p holds most of the states is −10.52 eV, and the next band begins 6.60 eV above that."]}, "run_times": {"this_property": ["Our DFT code, r²SCAN single point with density of states (24 atoms, 48 k-points, 392-point k-mesh for the density of states): 31 s on 16 vCPUs (AMD EPYC)."]}}